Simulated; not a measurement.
{"formula": "TaNbV2O6", "space_group": "R3", "property": "refractive index and optical absorption", "method": {"name": "r²SCAN+U by independent particles, moved to HSE06's gap, without excitons, local fields, phonons or spin–orbit coupling", "program": "dft", "known_error": "We have no test on magnets, and in our tests on 54 other crystals with direct gaps over 1.2 eV, it missed the refractive index measured below the gap by 3% on average."}, "notes": ["Spin–orbit coupling, which is left out, may change the gap and this spectrum.", "The onsets share the error of HSE06's gap. In our tests on 44 magnetic insulators of 3d metals, HSE06 missed the measured gap, mostly an edge of absorption, by 0.7 eV on average, and was usually too wide.", "The remaining notes are on the crystal's structure and ground state.", "r²SCAN+U can choose the wrong magnetic order, or give one to a crystal that really has none."], "caution": "Some of these results are doubtful; see the notes after them.", "structure": {"cell": {"a": 5.176, "c": 14.615}, "sites": [["Ta", "3a", 0, 0, 0], ["Nb", "3a", 0, 0, 0.4988], ["V", "3a", 0, 0, 0.3107], ["V", "3a", 0, 0, 0.8094], ["O", "9b", 0.0199, 0.3349, 0.069], ["O", "9b", 0.0344, 0.6759, 0.5749]], "relaxed_in": "r²SCAN+U (U = 1 eV on V)", "starting_structure": "a calculated one from the Alexandria database"}, "values": {"refractive_index_at_long_wavelengths": 2.83, "electronic_permittivity": 7.99, "refractive_index_at_589_nm": 3.38, "refractive_index_at_589_nm_by_polarisation": {"across c": 3.37, "along c": 3.4}, "birefringence_at_long_wavelengths": 0.246, "birefringence_at_589_nm": 0.569, "abbe_number": null, "onset_of_direct_absorption_at_1_per_μm_eV": 1.5, "onset_above_band_gap_eV": 0.17, "onset_of_direct_absorption_at_10_per_μm_eV": 1.78, "direct_absorption_at_589_nm_per_μm": 7.6, "efficiency_of_an_ideal_solar_cell_0.5_μm_thick_by_direct_absorption_percent": 27.4}, "ground_state": {"method": "r²SCAN+U", "program": "dft", "energy_above_hull_meV_per_atom": 92, "magnetic_order": "antiferromagnetic"}, "notes_on_the_results": {"notes": ["Every transition is moved up by 0.97 eV, which makes the least direct gap 1.49 eV, as in HSE06. The band gap in HSE06 is 1.33 eV, and without phonons nothing is absorbed between the two.", "The transition across r²SCAN+U's least direct gap is weak: its Kane energy 2|p|²/m is 0.01 eV, as a mean over polarisations (0.01 across c and 0.02 along c). No transition at that point up to 3.0 eV higher has a mean Kane energy of 1 eV.", "The polarisations' onsets lie close together: their spread, from where one reaches 1 per μm to where all do, is 0.06 eV.", "Up to 8 eV, the mean ε₂, smoothed, has a peak of 11 at 2.7 eV.", "Light of 589 nm lies above the direct gap, so the index there is the real part of a complex one, which we haven't tested and which can change fast with the wavelength. The mean index rises by 0.4679 from 656 to 486 nm, for an Abbe number of 5.1, which doesn't count, since the crystal absorbs at or near those wavelengths.", "Sunlight (AM1.5G) offers 35.2 mA/cm² above the band gap of 1.33 eV, of which a film 500 nm thick on a mirror, with no reflection at its front, absorbs 28.9 by direct transitions. With only the radiative loss of a perfect absorber with that gap, a film's efficiency would be 27.4%. That is as uncertain as the absorption near the edge.", "The shift exceeds the gap that it corrects, so the strength of the absorption near the edge is uncertain. Where that absorption is strong, the index is uncertain too, even at long wavelengths. In a magnet one shift for all transitions is crude, and those within an ion's own shell, which colour many such crystals, are missing. Its magnetic order, with its orbitals, has less symmetry than the given structure, and so adds to any difference between polarisations. Domains, or warmth, would average that part out.", "The order of its spins splits polarisations that the given structure makes alike, so the spread of the onsets is unsure, and the birefringence may owe something to that order.", "HSE06 can hold up moments and open a false gap in a compound of a 4d or 5d metal that is really a metal, as many ruthenates and molybdates are.", "The remaining notes are on the crystal's structure and ground state.", "In its magnetic order, a distortion strains the crystal by up to 1.5% and shifts atoms by up to 0.05 Å, which is averaged out in the structure that is given.", "The crystal has moments on Nb, which has no U, and in our tests on such compounds the gap in r²SCAN+U was typically a third of HSE06's."]}, "run_times": {"this_property": ["HSE06 single point with band energies (20 atoms, 32 k-points, bands at 2 k-points, spin-polarised): 85 s on 16 vCPUs (AMD EPYC).", "r²SCAN+U single point with independent-particle optics, 2 runs (20 atoms, 256 k-points, spin-polarised): 1.9 min (1 k-point for the optics, 65 empty bands) and 23 min (93 empty bands) on 16 vCPUs (AMD EPYC).", "Together these used 7.0 vCPU-hours."]}}